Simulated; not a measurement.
{"formula": "Ti3Mn4Ge4", "space_group": "Immm", "property": "electric field gradients and quadrupole couplings", "method": {"name": "r²SCAN", "program": "dft", "known_error": "In our tests on 74 crystals, none a known magnet or with a U, 83 quadrupole couplings lay typically 10% from the measured ones, but small ones can be far off, and in four salts with nearly degenerate d orbitals Fe's Mössbauer splittings were mostly 1.6 to 3 times too large."}, "notes": ["The gradients are for atoms at rest. Vzz is the tensor's principal value of largest size. A coupling is the size of eQVzz/h, for the isotope's tabulated quadrupole moment Q (Stone, IAEA, INDC(NDS)-0833, 2021). A site's number counts its element's sites in the structure's order.", "The gradients are those of the magnetic state, whose order, uneven filling of the orbitals or slight distortion can give a site a gradient or an asymmetry that the structure's symmetry forbids. Where it makes a site's atoms differ, the largest is given. An NQR line leaves out the hyperfine field of that order, which would split it.", "The remaining notes are on the crystal's structure and ground state.", "r²SCAN can give a metal moments that are too large, or that the real one lacks, and can choose the wrong order."], "caution": "Some of these results are doubtful; see the notes after them.", "structure": {"cell": {"a": 3.646, "b": 6.996, "c": 13.075}, "sites": [["Ti", "2a", 0, 0, 0], ["Ti", "4j", 0.5, 0, 0.3809], ["Mn", "8l", 0, 0.3, 0.3259], ["Ge", "4h", 0, 0.1948, 0.5], ["Ge", "4i", 0, 0, 0.2266]], "relaxed_in": "r²SCAN", "starting_structure": "a calculated one from the Alexandria database"}, "values": {"sites": {"Ti1": {"Vzz_1e21_V_per_m2": 3.02, "asymmetry": 0.16, "isotope": "49Ti", "quadrupole_coupling_size_MHz": 18.0, "highest_NQR_line_MHz": 3.85}, "Ti2": {"Vzz_1e21_V_per_m2": -1.49, "asymmetry": 0.49, "isotope": "49Ti", "quadrupole_coupling_size_MHz": 8.91, "highest_NQR_line_MHz": 1.86}, "Mn": {"Vzz_1e21_V_per_m2": -2.47, "asymmetry": 0.96, "Vzz_axis": "at 36° to its shortest bond (to Ge)", "isotope": "55Mn", "quadrupole_coupling_size_MHz": 19.7, "highest_NQR_line_MHz": 5.25}, "Ge1": {"Vzz_1e21_V_per_m2": 10.2, "asymmetry": 0.97, "isotope": "73Ge", "quadrupole_coupling_size_MHz": 48.5, "highest_NQR_line_MHz": 7.44}, "Ge2": {"Vzz_1e21_V_per_m2": 7.56, "asymmetry": 0.21, "isotope": "73Ge", "quadrupole_coupling_size_MHz": 35.8, "highest_NQR_line_MHz": 5.95}}}, "ground_state": {"method": "r²SCAN", "program": "dft", "energy_above_hull_meV_per_atom": 128, "magnetic_order": "ferrimagnetic", "kind_of_order_is_decided_in_this_method": false}, "notes_on_the_results": {"notes": ["By Löwdin's projections, Mn's d orbitals hold 5.82 electrons, and dxy + dx²−y² − (dxz + dyz)/2 − dz² is −0.05, with z along the axis of Vzz. These counts move charge from anions to cations, so they compare only between sites with like neighbours, and to about 0.03 electron. A positive imbalance makes Vzz more positive, but uneven p orbitals, which aren't counted, often outweigh it.", "At Ti1, Ti2, Ge1 and Ge2, a coarser mesh of k-points may change the gradient by up to a quarter, or by 0.04 × 10²¹ V/m² where it is small.", "Where the asymmetry is near 1, Vzz's sign and axis say little.", "The remaining notes are on the crystal's structure and ground state.", "The magnetic order is undecided, since the lowest states are too close to rank with confidence."]}, "run_times": {"this_property": ["r²SCAN single point with electric field gradients, 2 runs (11 atoms, spin-polarised): 35 s (512 k-points) and 66 s (1,280 k-points) on 16 vCPUs (Intel Xeon).", "r²SCAN single point (11 atoms, 768 k-points, spin-polarised): 79 s on 16 vCPUs (Intel Xeon).", "Together these used 48 vCPU-minutes."]}}